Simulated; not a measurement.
{"material": "amorphous SiO₂/largely crystalline HfO₂ with an oxide layer of 75% Na and 25% Dy", "family": "dipole layers between amorphous silica and largely crystalline hafnia", "design": {"dopant": "Na", "codopant": "Dy", "share": 25}, "added_cations_1e14_per_cm2": {"Dy": 1.81, "Na": 5.44}, "method": "Learned potentials made this structure. NEP89 quenched the two films, and PET-MAD relaxed them, and then, with every mass set to 25 u, melted the middle of the stack at 5000 K, held it at 3200 K for 4.5 ps, cooled it to 1400 K in 9 ps and then to 100 K, and relaxed it. r²SCAN in our DFT code at 500 eV (PAW, Γ point, dipole correction) then relaxed it for up to 12 steps, towards 0.12 eV/Å. Atoms tagged 0 stayed where the potentials put them, and those tagged 2 moved as one body. The undoped stacks' and crystalline oxides' values were calculated beforehand in our DFT code, with the same PAW files. A threshold shift is the vacuum step of a blank, which is the same stack with a layer of HfO₂, less this stack's. The learned potential is poor for open 4f shells, so it melted Y in place of Dy, and only the DFT relaxation tells the two apart. There Dy is trivalent, with its 4f electrons held in the core, so their levels are left out of the gap.", "check_against_measurements": "This method missed its check: for six elements, differences between mean shifts were 0.32 V off, where 0.25 was allowed and predicting no change gives 0.44. That supports a large change's direction, and not its size. The other quantities are unchecked. Measured with Dy alone, in other stacks: about −0.25 V from a 1 nm cap, of which an unknown share reached the interface (Van Elshocht et al., Journal of Vacuum Science and Technology B 27, 209, 2009). No measured shift was compared for Na.", "limits": "There is no silicon channel, gate metal or fixed charge, and the layer was put at the interface by hand. The potentials have no explicit long-range electrostatics. PET-MAD's energies favour large dipoles more than r²SCAN's do, so it probably exaggerates differences between layers. The slab's free faces can set its gap. The melt's height is fixed by an assumed volume for each oxide, which the added thickness mostly repeats.", "note": "This is one small glass. Its step scatters from glass to glass by 0.6 to 1.2 V, depending on the layer, so only the mean of many is a prediction. A state's shares are as our DFT code divides it among the atoms, and another division would give other shares.", "caution": "Some of these results are doubtful; see the notes after them.", "zero_of_the_shifts": "The blank only adds HfO₂ to HfO₂, which should shift nothing, yet its vacuum step lies 0.26 ± 0.05 V from that of the stack with no layer, for an unknown cause. So the zero of these shifts is unsure by about that much, and those from the blank were mostly more negative than the measured ones.", "threshold_shift_of_all_cells_V": {"mean": -1.34, "standard_error": 0.082, "cells": 127, "mean_from_the_stack_with_no_layer": -1.087}, "r2SCAN": {"vacuum_step_hafnia_less_silica_eV": -0.571, "slab_gap_eV": 3.905, "highest_filled_state_shares": {"O": 0.94, "Si": 0.02, "Hf": 0.03, "Dy": 0.0, "Na": 0.0}, "lowest_empty_state_shares": {"O": 0.43, "Si": 0.0, "Hf": 0.56, "Dy": 0.0, "Na": 0.01}, "threshold_shift_V": -0.52, "largest_force_left_eV_per_angstrom": 0.273, "dopants": {"Dy": {"effective_coordination_number": 5.34, "oxygen_bond_angstrom": 2.246, "share_of_its_oxygens_on_Si": 0.55, "share_of_its_oxygens_on_Hf": 0.55}, "Na": {"effective_coordination_number": 4.06, "oxygen_bond_angstrom": 2.42, "share_of_its_oxygens_on_Si": 0.83, "share_of_its_oxygens_on_Hf": 0.25}}, "Si_O_Si_bridges": 43, "oxygens_on_one_Si": 10, "O_O_bonds": 0}, "structure_from_the_learned_potentials": {"cell_angstrom": [10.5, 10.5, 29.0], "elements": "O O O Si O O Si Si O O O O O O Si O O Si Si O O O Si O O Si Si Si Si O O O Si Si O O O O O O O O O Si O Si O O O O O O Si Si Si O Si O Si O Si O O Si O Si Si O O O O O O O Hf Hf O O O Hf O O O Hf O Hf Hf O O O O Hf O Hf O O Hf O Hf O Hf O O Hf O Hf O O O O O O Hf O O O O Hf Hf Hf O O O O O Hf O Hf O O O Hf Hf Hf O O Hf O Hf O O O O O Dy Na O Na O O Dy Na Na Na O Na O O", "tags": "01010100010011000111100111110000001010000111001100110011100000001111001121211112211112222111111121111222212212222111221122211112121121122122112111111111111111", "positions_angstrom": [[1.491, 1.993, 9.029], [2.151, 4.38, 10.398], [9.067, 2.102, 5.523], [5.808, 9.643, 10.985], [9.126, 8.83, 7.68], [5.657, 3.194, 12.296], [10.117, 4.784, 8.404], [3.852, 3.66, 6.692], [1.049, 8.034, 7.747], [4.821, 8.543, 10.353], [8.272, 7.332, 5.68], [5.706, 0.946, 8.25], [7.656, 1.76, 10.272], [0.461, 10.091, 9.195], [5.2, 6.271, 7.306], [8.322, 10.027, 5.485], [3.523, 3.583, 8.252], [0.916, 0.861, 10.065], [8.91, 1.922, 14.367], [0.69, 6.126, 11.652], [9.982, 7.82, 9.974], [2.605, 4.09, 5.779], [10.39, 8.672, 8.683], [1.85, 0.606, 11.335], [8.635, 10.235, 11.976], [8.743, 1.235, 11.441], [2.709, 0.268, 12.708], [10.362, 7.553, 11.576], [1.323, 4.971, 6.154], [8.034, 4.657, 5.876], [4.728, 7.453, 6.3], [4.507, 6.543, 8.754], [7.152, 0.854, 9.001], [3.943, 8.838, 6.596], [2.485, 7.167, 10.106], [4.949, 4.838, 6.602], [9.708, 4.688, 9.924], [9.481, 3.463, 7.7], [6.614, 1.457, 5.804], [8.233, 0.871, 7.782], [0.058, 4.29, 5.414], [6.962, 9.865, 9.747], [3.636, 1.617, 12.948], [3.77, 7.833, 9.391], [1.112, 4.947, 7.782], [1.286, 8.006, 6.135], [1.845, 0.05, 14.071], [3.802, 2.39, 10.441], [4.82, 10.1, 6.17], [6.773, 6.34, 7.567], [8.812, 2.244, 12.714], [7.394, 4.091, 16.769], [9.26, 3.594, 6.083], [5.319, 1.043, 6.659], [2.693, 3.084, 9.525], [6.534, 8.805, 12.171], [4.693, 2.072, 11.763], [9.29, 6.03, 7.765], [9.034, 8.709, 6.056], [0.013, 8.662, 5.406], [8.076, 6.075, 6.684], [2.578, 8.879, 5.746], [1.52, 6.485, 5.657], [8.101, 0.973, 6.159], [0.713, 8.61, 12.369], [2.235, 5.865, 11.11], [8.041, 8.901, 12.772], [3.248, 6.009, 12.336], [3.565, 8.89, 8.175], [4.25, 2.17, 6.263], [5.438, 0.653, 11.339], [10.108, 1.571, 10.679], [6.821, 5.397, 22.887], [9.886, 0.714, 14.988], [4.109, 5.634, 22.987], [4.36, 10.411, 19.219], [7.43, 1.47, 14.838], [3.47, 9.167, 18.021], [3.943, 7.95, 15.09], [4.225, 1.731, 23.026], [8.133, 0.282, 23.029], [0.998, 9.351, 16.789], [6.896, 4.267, 19.66], [1.481, 8.535, 18.596], [4.371, 4.272, 18.122], [6.89, 7.324, 22.201], [1.327, 3.59, 21.418], [5.187, 7.347, 23.42], [10.407, 3.514, 23.006], [0.913, 10.258, 19.521], [0.082, 7.22, 19.247], [9.176, 3.455, 16.945], [3.597, 9.482, 12.463], [1.341, 0.607, 15.953], [8.389, 1.262, 20.618], [6.389, 8.982, 17.237], [9.483, 9.104, 22.822], [2.603, 6.74, 17.618], [3.538, 5.755, 19.331], [8.931, 9.725, 18.264], [9.761, 1.198, 19.022], [7.949, 8.082, 23.594], [8.236, 6.207, 21.056], [9.099, 5.134, 22.581], [5.616, 1.98, 21.594], [2.724, 2.876, 17.782], [2.639, 2.14, 21.945], [4.819, 5.421, 21.172], [3.397, 9.834, 20.852], [2.255, 5.046, 22.424], [2.904, 0.023, 23.186], [8.408, 9.037, 21.112], [6.311, 3.902, 21.439], [8.602, 1.572, 17.434], [2.507, 7.277, 20.149], [3.595, 1.631, 19.129], [10.182, 6.794, 23.067], [4.098, 8.96, 22.656], [4.698, 7.792, 16.836], [7.507, 8.677, 18.977], [4.556, 3.681, 23.501], [5.417, 0.041, 23.147], [7.944, 3.321, 22.485], [9.544, 3.534, 19.0], [1.115, 6.821, 14.784], [9.342, 5.618, 19.259], [10.021, 5.386, 17.233], [9.31, 1.826, 22.364], [5.59, 6.133, 16.235], [0.131, 0.376, 22.974], [5.124, 6.839, 18.765], [6.236, 5.196, 17.89], [6.753, 0.141, 21.521], [1.284, 5.83, 16.394], [0.772, 1.888, 17.6], [2.802, 7.374, 22.882], [1.612, 0.244, 21.453], [8.149, 8.994, 14.349], [1.219, 6.851, 21.675], [5.724, 8.795, 21.253], [0.331, 1.866, 20.842], [10.493, 5.175, 21.024], [0.761, 8.82, 21.79], [6.349, 10.417, 19.475], [7.966, 10.308, 16.16], [7.7, 7.584, 9.535], [8.82, 7.554, 12.183], [4.967, 5.736, 14.054], [2.141, 4.127, 16.288], [2.161, 4.153, 19.6], [2.586, 7.838, 13.45], [5.232, 2.137, 14.649], [7.438, 3.946, 11.078], [0.088, 3.816, 11.736], [3.082, 1.488, 16.362], [10.394, 8.71, 14.574], [9.58, 3.262, 14.963], [7.784, 6.709, 18.475]]}, "structure_after_r2SCAN": {"cell_angstrom": [10.5, 10.5, 29.0], "elements": "O O O Si O O Si Si O O O O O O Si O O Si Si O O O Si O O Si Si Si Si O O O Si Si O O O O O O O O O Si O Si O O O O O O Si Si Si O Si O Si O Si O O Si O Si Si O O O O O O O Hf Hf O O O Hf O O O Hf O Hf Hf O O O O Hf O Hf O O Hf O Hf O Hf O O Hf O Hf O O O O O O Hf O O O O Hf Hf Hf O O O O O Hf O Hf O O O Hf Hf Hf O O Hf O Hf O O O O O Dy Na O Na O O Dy Na Na Na O Na O O", "tags": "01010100010011000111100111110000001010000111001100110011100000001111001121211112211112222111111121111222212212222111221122211112121121122122112111111111111111", "positions_angstrom": [[1.491, 1.993, 9.029], [2.144, 4.351, 10.395], [9.067, 2.102, 5.523], [5.803, 9.676, 10.975], [9.126, 8.83, 7.68], [5.592, 3.309, 12.222], [10.117, 4.784, 8.404], [3.852, 3.66, 6.692], [1.049, 8.034, 7.747], [4.746, 8.608, 10.393], [8.272, 7.332, 5.68], [5.706, 0.946, 8.25], [7.624, 1.801, 10.222], [0.408, 10.11, 9.189], [5.2, 6.271, 7.306], [8.322, 10.027, 5.485], [3.523, 3.583, 8.252], [0.872, 0.887, 10.051], [8.448, 2.172, 14.233], [0.709, 6.135, 11.658], [9.997, 7.79, 9.952], [2.605, 4.09, 5.779], [10.39, 8.672, 8.683], [1.852, 0.65, 11.275], [8.609, 10.293, 11.937], [8.692, 1.294, 11.398], [2.574, 0.377, 12.732], [10.387, 7.564, 11.556], [1.323, 4.971, 6.154], [8.034, 4.657, 5.876], [4.728, 7.453, 6.3], [4.507, 6.543, 8.754], [7.152, 0.854, 9.001], [3.943, 8.838, 6.596], [2.5, 7.142, 10.118], [4.949, 4.838, 6.602], [9.709, 4.708, 9.922], [9.481, 3.463, 7.7], [6.614, 1.457, 5.804], [8.233, 0.871, 7.782], [0.058, 4.29, 5.414], [6.949, 9.869, 9.739], [3.593, 1.687, 12.934], [3.765, 7.836, 9.397], [1.112, 4.947, 7.782], [1.286, 8.006, 6.135], [1.523, 0.473, 13.972], [3.828, 2.349, 10.408], [4.82, 10.1, 6.17], [6.773, 6.34, 7.567], [8.606, 2.385, 12.584], [6.516, 4.383, 16.512], [9.26, 3.594, 6.083], [5.319, 1.043, 6.659], [2.703, 3.058, 9.527], [6.528, 8.793, 12.13], [4.686, 2.103, 11.772], [9.29, 6.03, 7.765], [9.034, 8.709, 6.056], [0.013, 8.662, 5.406], [8.076, 6.075, 6.684], [2.578, 8.879, 5.746], [1.52, 6.485, 5.657], [8.101, 0.973, 6.159], [0.775, 8.663, 12.245], [2.246, 5.829, 11.11], [8.034, 8.946, 12.721], [3.258, 5.932, 12.34], [3.565, 8.89, 8.175], [4.25, 2.17, 6.263], [5.46, 0.672, 11.406], [10.087, 1.622, 10.693], [6.109, 5.785, 22.701], [9.55, 1.124, 14.876], [3.396, 6.022, 22.8], [3.636, 10.807, 19.079], [7.023, 1.503, 14.593], [2.792, 9.509, 17.911], [3.171, 8.823, 15.185], [3.513, 2.119, 22.84], [7.42, 0.67, 22.842], [0.311, 9.69, 16.61], [6.172, 4.672, 19.455], [0.784, 8.876, 18.421], [3.676, 4.665, 17.954], [6.178, 7.712, 22.014], [0.614, 3.978, 21.231], [4.475, 7.735, 23.233], [9.694, 3.902, 22.82], [0.252, 10.614, 19.35], [-0.65, 7.586, 19.077], [8.332, 3.848, 16.735], [3.444, 9.562, 12.595], [0.911, 0.931, 15.862], [7.696, 1.632, 20.425], [5.899, 9.373, 16.976], [8.771, 9.492, 22.636], [1.796, 7.038, 17.49], [2.803, 6.157, 19.143], [8.333, 10.096, 18.184], [9.126, 1.591, 18.83], [7.237, 8.47, 23.407], [7.524, 6.595, 20.869], [8.387, 5.522, 22.394], [4.904, 2.369, 21.407], [2.103, 3.231, 17.699], [1.927, 2.528, 21.758], [4.107, 5.809, 20.986], [2.681, 10.194, 20.686], [1.542, 5.434, 22.237], [2.191, 0.411, 23.0], [7.696, 9.426, 20.925], [5.598, 4.29, 21.252], [8.047, 1.893, 17.164], [1.802, 7.673, 19.984], [2.861, 2.028, 19.122], [9.47, 7.182, 22.88], [3.386, 9.349, 22.47], [4.158, 8.28, 16.69], [6.864, 9.078, 18.832], [3.844, 4.069, 23.315], [4.704, 0.43, 22.96], [7.232, 3.709, 22.299], [8.818, 3.882, 18.764], [0.784, 6.996, 14.573], [8.62, 5.992, 19.068], [9.253, 5.73, 17.005], [8.598, 2.214, 22.177], [4.808, 6.544, 15.986], [-0.581, 0.764, 22.787], [4.406, 7.229, 18.562], [5.493, 5.599, 17.681], [6.04, 0.529, 21.334], [0.594, 6.077, 16.218], [0.257, 2.149, 17.486], [2.09, 7.762, 22.696], [0.9, 0.632, 21.267], [8.146, 9.082, 14.289], [0.506, 7.24, 21.488], [5.011, 9.183, 21.067], [-0.373, 2.263, 20.648], [9.77, 5.545, 20.822], [0.048, 9.208, 21.603], [5.637, 10.761, 19.269], [7.735, 10.448, 15.989], [7.732, 7.539, 9.564], [8.843, 7.611, 12.157], [4.971, 4.994, 13.851], [1.416, 4.367, 16.14], [1.452, 4.545, 19.413], [2.522, 7.802, 13.426], [4.618, 1.566, 15.014], [7.427, 3.981, 11.082], [0.059, 3.854, 11.753], [2.667, 1.789, 16.366], [10.42, 9.077, 14.352], [8.82, 3.628, 14.795], [7.067, 7.086, 18.273]]}, "notes_on_the_results": {"known_limit": "Where our DFT code holds a lanthanide's 4f shell in the core, it uses pslibrary's PAW files with an added f projector. That projector was set by agreement with VASP, so a repeat in VASP isn't wholly independent. "}, "run_times": ["melt and quench of 2 cells with the learned potential PET-MAD, 64 runs (158 atoms): 2,603 to 5,170 s each on 4 vCPUs (AMD EPYC, Intel Xeon).", "r²SCAN relaxation in our DFT code, 127 runs (158 atoms): 119 to 779 s each on 16 vCPUs (AMD EPYC, Intel Xeon).", "HSE06 single point in our DFT code, 4 runs (158 atoms): 431 to 1,361 s each on 16 vCPUs (AMD EPYC, Intel Xeon)."]}